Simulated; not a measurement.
{"formula": "La3ScO6", "space_group": "Cmc2_1", "property": "lattice thermal conductivity", "of": {"temperature_K": 300}, "method": {"name": "the phonons' Boltzmann equation with three-phonon, four-phonon and isotope scattering, and wave-like tunnelling between branches, on forces from r²SCAN", "program": "The DFT code, phono3py 4.13 and FourPhonon 1.3, with our own scripts for the force constants", "known_error": "In our test of r²SCAN near 300 K on 44 crystals that are bonded in three dimensions, it lay typically 13% above single crystals' measured values and 50% above polycrystals', and one in ten was off by a factor of 2."}, "notes": ["The crystal is taken as perfectly ordered, and any mixing of its elements on one kind of site, as in a solid solution, would usually lower the conductivity, and greatly if their masses differ widely.", "The conductivity is a mean over directions, for the perfect lattice as it is at 0 K, whether or not that survives to this temperature.", "The force constants were fitted to the forces in 70 randomly displaced supercells, with Born charges found by perturbation theory with r²SCAN.", "The strongest bonds set the cubic forces' share, which says little of a loosely held atom.", "The carriers' medians are weighted by the heat that each mode carries, and that of the free path needn't be the product of the other two. These medians follow whichever modes still carry the heat, so more scattering can raise them.", "Branches are counted from the lowest at each wavevector.", "The phonons' mesh has 270 wavevectors, and a listed mode's share of the heat is that of all its equivalent wavevectors together. The modes nearest Γ also stand for the longer waves that the mesh misses, so their shares, and those of the lowest frequencies, depend on the mesh.", "Tunnelling between branches is in the conductivity, and is left out of the shares of the heat and of the medians.", "The grains' walls are taken to scatter every phonon. The values by axis within one grain have the bulk crystal's tunnelling.", "An element's sites are numbered in the order in which the structure lists them.", "Wavevectors q are in the reciprocal axes of the conventional cell. After ≡ comes the shortest equivalent one.", "The remaining notes are on the crystal's structure and ground state.", "The gap in r²SCAN is typically 20 to 30% too narrow, by our tests."], "values": {"conductivity_W_per_m_K": 2.7, "conductivity_by_axis_W_per_m_K": {"a": 2.5, "b": 2.1, "c": 3.6}, "isotopically_pure_conductivity_W_per_m_K": 2.7, "conductivity_in_100_nm_grains_W_per_m_K": 2.0, "conductivity_by_axis_within_one_100_nm_grain_W_per_m_K": {"a": 1.9, "b": 1.6, "c": 2.5}, "frequency_below_which_heat_is_carried_in_100_nm_grains_cm-1": {"50%": 56, "90%": 229}, "percent_of_heat_by_the_lowest_three_branches_in_100_nm_grains": 63, "lattice_thermal_diffusivity_mm2_per_s": 1.3, "isochoric_heat_capacity_MJ_per_m3_K": 2.13, "heat_carriers": {"median_free_path_nm": 37, "median_speed_km_per_s": 2.6, "median_lifetime_ps": 11, "percent_of_heat_capacity_that_carries_half_the_heat": 0.49}, "frequency_below_which_heat_is_carried_cm-1": {"50%": 47, "90%": 161}, "percent_of_heat_by_frequency_cm-1": {"0 to 50": 52, "50 to 100": 30, "100 to 150": 8, "150 to 200": 3, "200 to 250": 2, "250 to 300": 2, "over 300": 5}, "percent_of_heat_by_branch": {"1": 18, "2": 33, "3": 22, "4": 6, "5": 2, "6": 1, "7 to 60": 19}, "modes_that_carry_the_most_heat": [{"branch": 3, "at": "q = (0, 0, 1/9)", "equivalent_wavevectors": 2, "frequency_cm-1": 41, "speed_km_per_s": 6.3, "lifetime_ps": 29, "percent_of_heat": 6.7}, {"branch": 2, "at": "q = (1/5, 0, 1/9)", "equivalent_wavevectors": 4, "frequency_cm-1": 31, "speed_km_per_s": 3.2, "lifetime_ps": 36, "percent_of_heat": 4.3}, {"branch": 3, "at": "q = (1/5, 0, 0)", "equivalent_wavevectors": 2, "frequency_cm-1": 40, "speed_km_per_s": 5.5, "lifetime_ps": 18, "percent_of_heat": 3.7}, {"branch": 2, "at": "q = (0, 1/3, 1/9)", "equivalent_wavevectors": 4, "frequency_cm-1": 37, "speed_km_per_s": 3.2, "lifetime_ps": 25, "percent_of_heat": 3.7}, {"branch": 3, "at": "q = (1/5, 0, 1/9)", "equivalent_wavevectors": 4, "frequency_cm-1": 53, "speed_km_per_s": 5.3, "lifetime_ps": 11, "percent_of_heat": 3.5}, {"branch": 2, "at": "q = (1/5, 1/3, 0)", "equivalent_wavevectors": 4, "frequency_cm-1": 35, "speed_km_per_s": 2.9, "lifetime_ps": 26, "percent_of_heat": 3.1}, {"branch": 2, "at": "q = (0, 0, 1/9)", "equivalent_wavevectors": 2, "frequency_cm-1": 17, "speed_km_per_s": 2.7, "lifetime_ps": 71, "percent_of_heat": 2.9}, {"branch": 1, "at": "q = (1/5, 1/3, 1/9)", "equivalent_wavevectors": 8, "frequency_cm-1": 38, "speed_km_per_s": 2.7, "lifetime_ps": 16, "percent_of_heat": 2.9}], "heat_capacity_weighted_anharmonic_linewidth_percent_of_frequency": 2.9, "cubic_forces_at_classical_thermal_displacements_percent_of_harmonic": 16, "four_phonon_percent_of_heat_carrying_phonons_scattering": 7, "tunnelling_percent_of_conductivity": 16}, "structure": {"cell": {"a": 9.439, "b": 11.848, "c": 5.83}, "sites": [["La", "4a", 0, 0.1046, 0], ["La", "8b", 0.1948, 0.393, 0.0387], ["Sc", "4a", 0, 0.3117, 0.5695], ["O", "4a", 0, 0.284, 0.2276], ["O", "4a", 0, 0.4599, 0.7304], ["O", "8b", 0.1539, 0.239, 0.7431], ["O", "8b", 0.1598, 0.0124, 0.2714]], "relaxed_in": "r²SCAN", "starting_structure": "a calculated one from the Alexandria database"}, "ground_state": {"method": "r²SCAN", "program": "dft", "energy_above_hull_meV_per_atom": 62, "magnetic_order": "none"}, "notes_on_the_results": {"notes": ["The conductivity would be 6% higher without four-phonon scattering, and unchanged in the relaxation-time approximation.", "Our own correction for the longest sound waves, which phono3py's mesh samples poorly, gives 15% of the conductivity.", "Tunnelling isn't calculated again for the mean values without four-phonon scattering, with one isotope of each element and in grains, but is held at 0.44 W/(m K).", "By the fitted force constants, the lowest optical mode at Γ is 67 cm⁻¹, with 85% of its kinetic energy on La (68% on La2 and 17% on La1); and the lowest mode of the waves that double the cell, at the zone-boundary point q = (1, 0, 0) ≡ (0, 1, 0), is 51 cm⁻¹, with 77% of its kinetic energy on La (76% on La2) and 15% on O.", "A separate calculation of its harmonic spectrum, by frozen waves, found no imaginary mode at its own wavevectors.", "The remaining notes are on the crystal's structure and ground state.", "Another structure of this formula, one from the Materials Project in space group R-3, lies 18 meV per atom below the crystal."]}, "run_times": {"this_property": ["Drawing of randomly displaced supercells: 2 s on 4 vCPUs (AMD EPYC).", "r²SCAN single point, 64 runs: from 12 s (60 atoms, 6 k-points) to 51 s (100 atoms, 6 k-points) on 16 vCPUs (AMD EPYC), summing to 24 min.", "r²SCAN single point, 10 runs: from 25 s (60 atoms, 3 k-points) to 42 s (80 atoms, 2 k-points) on 4 vCPUs (AMD EPYC), summing to 5.9 min.", "r²SCAN DFPT permittivity and Born charges with their ground state (20 atoms, 32 k-points, further k-points of its own for the field's response): 15 s on 16 vCPUs (AMD EPYC).", "phono3py and FourPhonon, phonon Boltzmann transport with three-phonon scattering and randomly sampled four-phonon processes, after a fit of force constants to given forces (20 atoms, 270 three-phonon q-points): 4.7 min on 16 vCPUs (Intel Xeon).", "Together these used 8.0 vCPU-hours."]}}